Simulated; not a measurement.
{"series": "H beside an impurity on one Si site of Si₀.₅Ge₀.₅ (at Si96) in a stack of SiO₂ on strained Si₀.₅Ge₀.₅(001), by the impurity", "what_changes": "the impurity", "about": "These values are gathered from the members' own records, and the series may have further members that aren't given here. A pair of members is compared in the methods that have both. The methods disagree on it if two put it in opposite orders, each by more than any stated margin, and it's otherwise too close to tell if one is within that margin. Signs are counted likewise. A percentage is null where the mean size is within the margin. Agreement between methods doesn't show that they're right.", "quantities": [{"quantity": "the binding energy against the free atoms or radicals, in eV, with the Fermi level at mid-gap in Si₀.₅Ge₀.₅", "methods_and_checks": ["Plane-wave PAW DFT, with waves that fade out about a cutoff of 510 eV and end at 561, the one k-point (¼, ¼, ¼) and 0.01 eV of Gaussian smearing. The meta-GGA r²SCAN and the screened hybrid HSE06 each relaxed all the atoms, at a fixed lattice. The learned potential PET-MAD proposed the forms. Each defect is in its lowest held charge, and a group such as OH is whole unless a note says otherwise. A layer's band edges are calculated apart, in the same functional on a k-mesh, and lined up by the potential at its inner atoms. They are the bulk material's, and lack a thin layer's confinement, though a monolayer's are those of the lone sheet. A crystal's have r²SCAN's shift from spin–orbit coupling, which nothing else has, and a glass's lie in the tails of its bands. Against 10 measured activation energies of H₂'s reaction with dangling bonds and of the H's loss, with zero-point terms, HSE06 was 0.35 eV off on average (16% of their size). That missed our marks, but beat predicting no change between like cases. The others' mean misses were: HISS 0.36 eV (17%), r²SCAN 0.39 eV (18%). At the Si and Ge of a channel, its barriers counted from H₂ in the gas were on average 0.33 eV too low (21%), and its energies to free an H atom 0.48 eV too high (18%). Some of the measured barriers count from H₂ dissolved in the oxide, which could move that first error by 0.1 eV (6%) either way. Those are all in Si, SiGe, SiC or SiO₂, and no other material's, passivant's or step's energy was checked. r²SCAN's anharmonic X–H stretches were on average 2.6% from 12 measured ones, some of them on free surfaces. That failed our check, as it did no better between like cases than predicting no change. Against 10 measured levels of dangling bonds at Si and SiC under SiO₂, HSE06 was 0.58 eV off on average (28% of the gap). That failed our check, as it did no better between like cases than predicting no change. On Si its +1/0 levels were on average 0.31 eV too low (28%), and its 0/−1 levels 0.13 eV too high (12%). On SiC those of a C adatom over a second-layer C, which may not be the measured centre, were 2.01 eV too high (62%). Against 46 measured levels of main-group defects in bulk crystals, placed in the middle of such stacks' channels, HSE06 gave a value for 43, and was 0.13 eV off on average (7% of the gap). That missed our marks, but beat predicting no change between like cases. Against 24 measured levels of transition metals placed likewise, HSE06 was 0.18 eV off on average (13% of the gap). That passed our check. Against 9 measured levels in insulators, which are less surely assigned, HSE06 gave a value for 7, and was 0.54 eV off on average (8% of the insulator's calculated gap), mostly too low. That missed our marks, but beat predicting no change between like cases. Against 36 measured valence offsets at insulators, HSE06 was 0.73 eV off on average (36% of their size), mostly too low. That missed our marks, but beat predicting no change between like cases. HSE06's isotropic hyperfine couplings were a median of 22% from 9 measured ones. That missed our marks, but beat predicting no change between like cases. For SiO₂ on strained Si₀.₅Ge₀.₅(001), the HSE06 barrier for electrons from Si₀.₅Ge₀.₅ into amorphous SiO₂, as a mean over its interfaces, is 0.70 eV (23%) under one laboratory's measurement. On SiO₂ on strained Si₀.₅Ge₀.₅(001): The disorder of so small a cell leaves a built-in field of about 0.5 V/nm in the film, in HSE06, which shifts its levels with depth."], "members": [{"member": "B", "note": "At mid-gap HSE06 has the charge −1 when bare, and 0 with the passivant. In HSE06's charge 0 and −2 the passivant isn't bonded to B209, as it is in the rest. A level between the two sorts moves the passivant, which may have a barrier.", "HSE06": 1.6, "HISS": 1.7, "r²SCAN": 1.65}, {"member": "C", "HSE06": 2.27, "HISS": 2.41, "r²SCAN": 2.39}, {"member": "In", "note": "At mid-gap HSE06 has the charge −1 when bare, and 0 with the passivant. With the passivant: In HSE06 these atoms have left their sites in the clean stack, by up to 1.8 Å: in charge 0 and −1, Si104. The energies and levels of such a charge include that rearrangement.", "HSE06": 2.33, "HISS": 2.56, "r²SCAN": 2.36}, {"member": "N", "note": "At mid-gap HSE06 has the charge −1 when bare, and 0 with the passivant. In HSE06's charge 0 the passivant isn't bonded to N209, as it is in the rest. A level between the two sorts moves the passivant, which may have a barrier. Bare: In HSE06 these atoms have left their sites in the clean stack, by up to 1.6 Å: in charge +1, 0 and −1, N209. The energies and levels of such a charge include that rearrangement. With the passivant: In HSE06 these atoms have left their sites in the clean stack, by up to 1.9 Å: in charge 0 and −1, N209. The energies and levels of such a charge include that rearrangement.", "HSE06": 2.72, "HISS": 2.98, "r²SCAN": 2.71}, {"member": "P", "note": "At mid-gap HSE06 has the charge +1 when bare, and 0 with the passivant. In HSE06's charge +2 and 0 the passivant isn't bonded to P209, as it is in the rest. A level between the two sorts moves the passivant, which may have a barrier.", "HSE06": 1.54, "HISS": 1.38, "r²SCAN": 1.65}], "agreement": {"margin": 0.05, "all methods": {"on_each_member's_sign": {"agree": 5, "disagree": 0}, "on_each_pair's_order": {"agree": 8, "disagree": 0, "too_close_to_tell": 2}}, "HISS against HSE06": {"on_each_member's_sign": {"agree": 5, "disagree": 0}, "on_each_pair's_order": {"agree": 10, "disagree": 0}, "mean_difference": 0.114, "mean_absolute_difference_as_percent_of_the_mean_size": 8.5, "mean_absolute_difference_in_changes_between_members_as_percent_of_their_mean_size": 31.4}, "r²SCAN against HSE06": {"on_each_member's_sign": {"agree": 5, "disagree": 0}, "on_each_pair's_order": {"agree": 8, "disagree": 0, "too_close_to_tell": 2}, "mean_difference": 0.06, "mean_absolute_difference_as_percent_of_the_mean_size": 3.1, "mean_absolute_difference_in_changes_between_members_as_percent_of_their_mean_size": 11.0}}}, {"quantity": "the energy that passivation takes up, in eV, with atoms exchanged with their elements and the Fermi level at mid-gap in Si₀.₅Ge₀.₅", "methods_and_checks": ["Plane-wave PAW DFT, with waves that fade out about a cutoff of 510 eV and end at 561, the one k-point (¼, ¼, ¼) and 0.01 eV of Gaussian smearing. The meta-GGA r²SCAN and the screened hybrid HSE06 each relaxed all the atoms, at a fixed lattice. The learned potential PET-MAD proposed the forms. Each defect is in its lowest held charge, and a group such as OH is whole unless a note says otherwise. A layer's band edges are calculated apart, in the same functional on a k-mesh, and lined up by the potential at its inner atoms. They are the bulk material's, and lack a thin layer's confinement, though a monolayer's are those of the lone sheet. A crystal's have r²SCAN's shift from spin–orbit coupling, which nothing else has, and a glass's lie in the tails of its bands. Against 10 measured activation energies of H₂'s reaction with dangling bonds and of the H's loss, with zero-point terms, HSE06 was 0.35 eV off on average (16% of their size). That missed our marks, but beat predicting no change between like cases. The others' mean misses were: HISS 0.36 eV (17%), r²SCAN 0.39 eV (18%). At the Si and Ge of a channel, its barriers counted from H₂ in the gas were on average 0.33 eV too low (21%), and its energies to free an H atom 0.48 eV too high (18%). Some of the measured barriers count from H₂ dissolved in the oxide, which could move that first error by 0.1 eV (6%) either way. Those are all in Si, SiGe, SiC or SiO₂, and no other material's, passivant's or step's energy was checked. r²SCAN's anharmonic X–H stretches were on average 2.6% from 12 measured ones, some of them on free surfaces. That failed our check, as it did no better between like cases than predicting no change. Against 10 measured levels of dangling bonds at Si and SiC under SiO₂, HSE06 was 0.58 eV off on average (28% of the gap). That failed our check, as it did no better between like cases than predicting no change. On Si its +1/0 levels were on average 0.31 eV too low (28%), and its 0/−1 levels 0.13 eV too high (12%). On SiC those of a C adatom over a second-layer C, which may not be the measured centre, were 2.01 eV too high (62%). Against 46 measured levels of main-group defects in bulk crystals, placed in the middle of such stacks' channels, HSE06 gave a value for 43, and was 0.13 eV off on average (7% of the gap). That missed our marks, but beat predicting no change between like cases. Against 24 measured levels of transition metals placed likewise, HSE06 was 0.18 eV off on average (13% of the gap). That passed our check. Against 9 measured levels in insulators, which are less surely assigned, HSE06 gave a value for 7, and was 0.54 eV off on average (8% of the insulator's calculated gap), mostly too low. That missed our marks, but beat predicting no change between like cases. Against 36 measured valence offsets at insulators, HSE06 was 0.73 eV off on average (36% of their size), mostly too low. That missed our marks, but beat predicting no change between like cases. HSE06's isotropic hyperfine couplings were a median of 22% from 9 measured ones. That missed our marks, but beat predicting no change between like cases. For SiO₂ on strained Si₀.₅Ge₀.₅(001), the HSE06 barrier for electrons from Si₀.₅Ge₀.₅ into amorphous SiO₂, as a mean over its interfaces, is 0.70 eV (23%) under one laboratory's measurement. On SiO₂ on strained Si₀.₅Ge₀.₅(001): The disorder of so small a cell leaves a built-in field of about 0.5 V/nm in the film, in HSE06, which shifts its levels with depth."], "members": [{"member": "B", "note": "At mid-gap HSE06 has the charge −1 when bare, and 0 with the passivant. In HSE06's charge 0 and −2 the passivant isn't bonded to B209, as it is in the rest. A level between the two sorts moves the passivant, which may have a barrier.", "HSE06": 0.66, "HISS": 0.57, "r²SCAN": 0.69}, {"member": "C", "HSE06": -0.01, "HISS": -0.15, "r²SCAN": -0.06}, {"member": "In", "note": "At mid-gap HSE06 has the charge −1 when bare, and 0 with the passivant. With the passivant: In HSE06 these atoms have left their sites in the clean stack, by up to 1.8 Å: in charge 0 and −1, Si104. The energies and levels of such a charge include that rearrangement.", "HSE06": -0.07, "HISS": -0.3, "r²SCAN": -0.02}, {"member": "N", "note": "At mid-gap HSE06 has the charge −1 when bare, and 0 with the passivant. In HSE06's charge 0 the passivant isn't bonded to N209, as it is in the rest. A level between the two sorts moves the passivant, which may have a barrier. Bare: In HSE06 these atoms have left their sites in the clean stack, by up to 1.6 Å: in charge +1, 0 and −1, N209. The energies and levels of such a charge include that rearrangement. With the passivant: In HSE06 these atoms have left their sites in the clean stack, by up to 1.9 Å: in charge 0 and −1, N209. The energies and levels of such a charge include that rearrangement.", "HSE06": -0.45, "HISS": -0.72, "r²SCAN": -0.38}, {"member": "P", "note": "At mid-gap HSE06 has the charge +1 when bare, and 0 with the passivant. In HSE06's charge +2 and 0 the passivant isn't bonded to P209, as it is in the rest. A level between the two sorts moves the passivant, which may have a barrier.", "HSE06": 0.73, "HISS": 0.88, "r²SCAN": 0.68}], "agreement": {"margin": 0.05, "all methods": {"on_each_member's_sign": {"agree": 3, "disagree": 0, "too_close_to_tell": 2}, "on_each_pair's_order": {"agree": 8, "disagree": 0, "too_close_to_tell": 2}}, "HISS against HSE06": {"on_each_member's_sign": {"agree": 4, "disagree": 0, "too_close_to_tell": 1}, "on_each_pair's_order": {"agree": 10, "disagree": 0}, "mean_difference": -0.116, "mean_absolute_difference_as_percent_of_the_mean_size": 45.8, "mean_absolute_difference_in_changes_between_members_as_percent_of_their_mean_size": 31.7}, "r²SCAN against HSE06": {"on_each_member's_sign": {"agree": 3, "disagree": 0, "too_close_to_tell": 2}, "on_each_pair's_order": {"agree": 8, "disagree": 0, "too_close_to_tell": 2}, "mean_difference": 0.01, "mean_absolute_difference_as_percent_of_the_mean_size": 13.0, "mean_absolute_difference_in_changes_between_members_as_percent_of_their_mean_size": 11.0}}}, {"quantity": "the level 0/−1 with the passivant, in eV over the valence edge of Si₀.₅Ge₀.₅", "methods_and_checks": ["Plane-wave PAW DFT, with waves that fade out about a cutoff of 510 eV and end at 561, the one k-point (¼, ¼, ¼) and 0.01 eV of Gaussian smearing. The meta-GGA r²SCAN and the screened hybrid HSE06 each relaxed all the atoms, at a fixed lattice. The learned potential PET-MAD proposed the forms. Each defect is in its lowest held charge, and a group such as OH is whole unless a note says otherwise. A layer's band edges are calculated apart, in the same functional on a k-mesh, and lined up by the potential at its inner atoms. They are the bulk material's, and lack a thin layer's confinement, though a monolayer's are those of the lone sheet. A crystal's have r²SCAN's shift from spin–orbit coupling, which nothing else has, and a glass's lie in the tails of its bands. Against 10 measured activation energies of H₂'s reaction with dangling bonds and of the H's loss, with zero-point terms, HSE06 was 0.35 eV off on average (16% of their size). That missed our marks, but beat predicting no change between like cases. The others' mean misses were: HISS 0.36 eV (17%), r²SCAN 0.39 eV (18%). At the Si and Ge of a channel, its barriers counted from H₂ in the gas were on average 0.33 eV too low (21%), and its energies to free an H atom 0.48 eV too high (18%). Some of the measured barriers count from H₂ dissolved in the oxide, which could move that first error by 0.1 eV (6%) either way. Those are all in Si, SiGe, SiC or SiO₂, and no other material's, passivant's or step's energy was checked. r²SCAN's anharmonic X–H stretches were on average 2.6% from 12 measured ones, some of them on free surfaces. That failed our check, as it did no better between like cases than predicting no change. Against 10 measured levels of dangling bonds at Si and SiC under SiO₂, HSE06 was 0.58 eV off on average (28% of the gap). That failed our check, as it did no better between like cases than predicting no change. On Si its +1/0 levels were on average 0.31 eV too low (28%), and its 0/−1 levels 0.13 eV too high (12%). On SiC those of a C adatom over a second-layer C, which may not be the measured centre, were 2.01 eV too high (62%). Against 46 measured levels of main-group defects in bulk crystals, placed in the middle of such stacks' channels, HSE06 gave a value for 43, and was 0.13 eV off on average (7% of the gap). That missed our marks, but beat predicting no change between like cases. Against 24 measured levels of transition metals placed likewise, HSE06 was 0.18 eV off on average (13% of the gap). That passed our check. Against 9 measured levels in insulators, which are less surely assigned, HSE06 gave a value for 7, and was 0.54 eV off on average (8% of the insulator's calculated gap), mostly too low. That missed our marks, but beat predicting no change between like cases. Against 36 measured valence offsets at insulators, HSE06 was 0.73 eV off on average (36% of their size), mostly too low. That missed our marks, but beat predicting no change between like cases. HSE06's isotropic hyperfine couplings were a median of 22% from 9 measured ones. That missed our marks, but beat predicting no change between like cases. For SiO₂ on strained Si₀.₅Ge₀.₅(001), the HSE06 barrier for electrons from Si₀.₅Ge₀.₅ into amorphous SiO₂, as a mean over its interfaces, is 0.70 eV (23%) under one laboratory's measurement. On SiO₂ on strained Si₀.₅Ge₀.₅(001): The disorder of so small a cell leaves a built-in field of about 0.5 V/nm in the film, in HSE06, which shifts its levels with depth."], "members": [{"member": "B", "note": "In HSE06's charge 0 and −2 the passivant isn't bonded to B209, as it is in the rest. A level between the two sorts moves the passivant, which may have a barrier.", "HSE06": 0.82, "HISS": 1.0, "TASK": 0.79, "r²SCAN": 0.54}, {"member": "C", "HSE06": 0.42, "HISS": 0.7, "TASK": 0.3, "r²SCAN": 0.21}, {"member": "In", "note": "With the passivant: In HSE06 these atoms have left their sites in the clean stack, by up to 1.8 Å: in charge 0 and −1, Si104. The energies and levels of such a charge include that rearrangement.", "HSE06": 0.77, "HISS": 0.95, "TASK": 0.64, "r²SCAN": 0.47}, {"member": "N", "note": "In HSE06's charge 0 the passivant isn't bonded to N209, as it is in the rest. A level between the two sorts moves the passivant, which may have a barrier. Bare: In HSE06 these atoms have left their sites in the clean stack, by up to 1.6 Å: in charge +1, 0 and −1, N209. The energies and levels of such a charge include that rearrangement. With the passivant: In HSE06 these atoms have left their sites in the clean stack, by up to 1.9 Å: in charge 0 and −1, N209. The energies and levels of such a charge include that rearrangement.", "HSE06": 0.83, "HISS": 1.12, "TASK": 0.75, "r²SCAN": 0.54}], "agreement": {"margin": 0.05, "HISS against HSE06": {"on_each_member's_sign": {"agree": 4, "disagree": 0}, "on_each_pair's_order": {"agree": 4, "disagree": 0, "too_close_to_tell": 2}, "mean_difference": 0.233, "mean_absolute_difference_as_percent_of_the_mean_size": 32.7, "mean_absolute_difference_in_changes_between_members_as_percent_of_their_mean_size": 33.6}, "TASK against HSE06": {"on_each_member's_sign": {"agree": 4, "disagree": 0}, "on_each_pair's_order": {"agree": 4, "disagree": 0, "too_close_to_tell": 2}, "mean_difference": -0.09, "mean_absolute_difference_as_percent_of_the_mean_size": 12.7, "mean_absolute_difference_in_changes_between_members_as_percent_of_their_mean_size": 26.6}, "r²SCAN against HSE06": {"on_each_member's_sign": {"agree": 4, "disagree": 0}, "on_each_pair's_order": {"agree": 4, "disagree": 0, "too_close_to_tell": 2}, "mean_difference": -0.27, "mean_absolute_difference_as_percent_of_the_mean_size": 38.0, "mean_absolute_difference_in_changes_between_members_as_percent_of_their_mean_size": 21.9}}}, {"quantity": "the level −1/−2 with the passivant, in eV over the valence edge of Si₀.₅Ge₀.₅", "methods_and_checks": ["Plane-wave PAW DFT, with waves that fade out about a cutoff of 510 eV and end at 561, the one k-point (¼, ¼, ¼) and 0.01 eV of Gaussian smearing. The meta-GGA r²SCAN and the screened hybrid HSE06 each relaxed all the atoms, at a fixed lattice. The learned potential PET-MAD proposed the forms. Each defect is in its lowest held charge, and a group such as OH is whole unless a note says otherwise. A layer's band edges are calculated apart, in the same functional on a k-mesh, and lined up by the potential at its inner atoms. They are the bulk material's, and lack a thin layer's confinement, though a monolayer's are those of the lone sheet. A crystal's have r²SCAN's shift from spin–orbit coupling, which nothing else has, and a glass's lie in the tails of its bands. Against 10 measured activation energies of H₂'s reaction with dangling bonds and of the H's loss, with zero-point terms, HSE06 was 0.35 eV off on average (16% of their size). That missed our marks, but beat predicting no change between like cases. The others' mean misses were: HISS 0.36 eV (17%), r²SCAN 0.39 eV (18%). At the Si and Ge of a channel, its barriers counted from H₂ in the gas were on average 0.33 eV too low (21%), and its energies to free an H atom 0.48 eV too high (18%). Some of the measured barriers count from H₂ dissolved in the oxide, which could move that first error by 0.1 eV (6%) either way. Those are all in Si, SiGe, SiC or SiO₂, and no other material's, passivant's or step's energy was checked. r²SCAN's anharmonic X–H stretches were on average 2.6% from 12 measured ones, some of them on free surfaces. That failed our check, as it did no better between like cases than predicting no change. Against 10 measured levels of dangling bonds at Si and SiC under SiO₂, HSE06 was 0.58 eV off on average (28% of the gap). That failed our check, as it did no better between like cases than predicting no change. On Si its +1/0 levels were on average 0.31 eV too low (28%), and its 0/−1 levels 0.13 eV too high (12%). On SiC those of a C adatom over a second-layer C, which may not be the measured centre, were 2.01 eV too high (62%). Against 46 measured levels of main-group defects in bulk crystals, placed in the middle of such stacks' channels, HSE06 gave a value for 43, and was 0.13 eV off on average (7% of the gap). That missed our marks, but beat predicting no change between like cases. Against 24 measured levels of transition metals placed likewise, HSE06 was 0.18 eV off on average (13% of the gap). That passed our check. Against 9 measured levels in insulators, which are less surely assigned, HSE06 gave a value for 7, and was 0.54 eV off on average (8% of the insulator's calculated gap), mostly too low. That missed our marks, but beat predicting no change between like cases. Against 36 measured valence offsets at insulators, HSE06 was 0.73 eV off on average (36% of their size), mostly too low. That missed our marks, but beat predicting no change between like cases. HSE06's isotropic hyperfine couplings were a median of 22% from 9 measured ones. That missed our marks, but beat predicting no change between like cases. For SiO₂ on strained Si₀.₅Ge₀.₅(001), the HSE06 barrier for electrons from Si₀.₅Ge₀.₅ into amorphous SiO₂, as a mean over its interfaces, is 0.70 eV (23%) under one laboratory's measurement. On SiO₂ on strained Si₀.₅Ge₀.₅(001): The disorder of so small a cell leaves a built-in field of about 0.5 V/nm in the film, in HSE06, which shifts its levels with depth."], "members": [{"member": "B", "note": "In HSE06's charge 0 and −2 the passivant isn't bonded to B209, as it is in the rest. A level between the two sorts moves the passivant, which may have a barrier.", "HSE06": 0.97, "HISS": 1.39, "TASK": 0.9, "r²SCAN": 0.82}, {"member": "In", "note": "With the passivant: In HSE06 these atoms have left their sites in the clean stack, by up to 1.8 Å: in charge 0 and −1, Si104. The energies and levels of such a charge include that rearrangement.", "HSE06": 1.22, "HISS": 1.66, "TASK": 1.22, "r²SCAN": 1.04}], "agreement": {"margin": 0.05, "HISS against HSE06": {"on_each_member's_sign": {"agree": 2, "disagree": 0}, "on_each_pair's_order": {"agree": 1, "disagree": 0}, "mean_difference": 0.43, "mean_absolute_difference_as_percent_of_the_mean_size": 39.3, "mean_absolute_difference_in_changes_between_members_as_percent_of_their_mean_size": 8.0}, "TASK against HSE06": {"on_each_member's_sign": {"agree": 2, "disagree": 0}, "on_each_pair's_order": {"agree": 1, "disagree": 0}, "mean_difference": -0.035, "mean_absolute_difference_as_percent_of_the_mean_size": 3.2, "mean_absolute_difference_in_changes_between_members_as_percent_of_their_mean_size": 28.0}, "r²SCAN against HSE06": {"on_each_member's_sign": {"agree": 2, "disagree": 0}, "on_each_pair's_order": {"agree": 1, "disagree": 0}, "mean_difference": -0.165, "mean_absolute_difference_as_percent_of_the_mean_size": 15.1, "mean_absolute_difference_in_changes_between_members_as_percent_of_their_mean_size": 12.0}}}, {"quantity": "the level +1/0 with the passivant, in eV over the valence edge of Si₀.₅Ge₀.₅", "methods_and_checks": ["Plane-wave PAW DFT, with waves that fade out about a cutoff of 510 eV and end at 561, the one k-point (¼, ¼, ¼) and 0.01 eV of Gaussian smearing. The meta-GGA r²SCAN and the screened hybrid HSE06 each relaxed all the atoms, at a fixed lattice. The learned potential PET-MAD proposed the forms. Each defect is in its lowest held charge, and a group such as OH is whole unless a note says otherwise. A layer's band edges are calculated apart, in the same functional on a k-mesh, and lined up by the potential at its inner atoms. They are the bulk material's, and lack a thin layer's confinement, though a monolayer's are those of the lone sheet. A crystal's have r²SCAN's shift from spin–orbit coupling, which nothing else has, and a glass's lie in the tails of its bands. Against 10 measured activation energies of H₂'s reaction with dangling bonds and of the H's loss, with zero-point terms, HSE06 was 0.35 eV off on average (16% of their size). That missed our marks, but beat predicting no change between like cases. The others' mean misses were: HISS 0.36 eV (17%), r²SCAN 0.39 eV (18%). At the Si and Ge of a channel, its barriers counted from H₂ in the gas were on average 0.33 eV too low (21%), and its energies to free an H atom 0.48 eV too high (18%). Some of the measured barriers count from H₂ dissolved in the oxide, which could move that first error by 0.1 eV (6%) either way. Those are all in Si, SiGe, SiC or SiO₂, and no other material's, passivant's or step's energy was checked. r²SCAN's anharmonic X–H stretches were on average 2.6% from 12 measured ones, some of them on free surfaces. That failed our check, as it did no better between like cases than predicting no change. Against 10 measured levels of dangling bonds at Si and SiC under SiO₂, HSE06 was 0.58 eV off on average (28% of the gap). That failed our check, as it did no better between like cases than predicting no change. On Si its +1/0 levels were on average 0.31 eV too low (28%), and its 0/−1 levels 0.13 eV too high (12%). On SiC those of a C adatom over a second-layer C, which may not be the measured centre, were 2.01 eV too high (62%). Against 46 measured levels of main-group defects in bulk crystals, placed in the middle of such stacks' channels, HSE06 gave a value for 43, and was 0.13 eV off on average (7% of the gap). That missed our marks, but beat predicting no change between like cases. Against 24 measured levels of transition metals placed likewise, HSE06 was 0.18 eV off on average (13% of the gap). That passed our check. Against 9 measured levels in insulators, which are less surely assigned, HSE06 gave a value for 7, and was 0.54 eV off on average (8% of the insulator's calculated gap), mostly too low. That missed our marks, but beat predicting no change between like cases. Against 36 measured valence offsets at insulators, HSE06 was 0.73 eV off on average (36% of their size), mostly too low. That missed our marks, but beat predicting no change between like cases. HSE06's isotropic hyperfine couplings were a median of 22% from 9 measured ones. That missed our marks, but beat predicting no change between like cases. For SiO₂ on strained Si₀.₅Ge₀.₅(001), the HSE06 barrier for electrons from Si₀.₅Ge₀.₅ into amorphous SiO₂, as a mean over its interfaces, is 0.70 eV (23%) under one laboratory's measurement. On SiO₂ on strained Si₀.₅Ge₀.₅(001): The disorder of so small a cell leaves a built-in field of about 0.5 V/nm in the film, in HSE06, which shifts its levels with depth."], "members": [{"member": "C", "HSE06": -0.14, "HISS": -0.06, "TASK": -0.36, "r²SCAN": -0.31}, {"member": "P", "note": "In HSE06 these two charges are never the lowest together. In HSE06's charge +2 and 0 the passivant isn't bonded to P209, as it is in the rest. A level between the two sorts moves the passivant, which may have a barrier.", "HSE06": -0.37, "HISS": -0.09, "TASK": -0.54, "r²SCAN": -0.48}], "agreement": {"margin": 0.05, "HISS against HSE06": {"on_each_member's_sign": {"agree": 2, "disagree": 0}, "on_each_pair's_order": {"agree": 0, "disagree": 0, "too_close_to_tell": 1}, "mean_difference": 0.18, "mean_absolute_difference_as_percent_of_the_mean_size": 70.6, "mean_absolute_difference_in_changes_between_members_as_percent_of_their_mean_size": 87.0}, "TASK against HSE06": {"on_each_member's_sign": {"agree": 2, "disagree": 0}, "on_each_pair's_order": {"agree": 1, "disagree": 0}, "mean_difference": -0.195, "mean_absolute_difference_as_percent_of_the_mean_size": 76.5, "mean_absolute_difference_in_changes_between_members_as_percent_of_their_mean_size": 21.7}, "r²SCAN against HSE06": {"on_each_member's_sign": {"agree": 2, "disagree": 0}, "on_each_pair's_order": {"agree": 1, "disagree": 0}, "mean_difference": -0.14, "mean_absolute_difference_as_percent_of_the_mean_size": 54.9, "mean_absolute_difference_in_changes_between_members_as_percent_of_their_mean_size": 26.1}}}]}